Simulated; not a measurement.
{"formula": "Cu2NiF8", "space_group": "P2_1/c", "property": "Bader charges", "method": {"name": "r²SCAN+U (U = 3 eV on Cu and 2.4 eV on Ni), with Bader's analysis of the density", "program": "our DFT code", "known_error": "In our tests on over 100 crystals, our DFT code's and VASP's mean charges of an element differed by 0.01 e in the median, and by about 0.3 e at most, in perchlorates, where our DFT code's match a calculation with all the electrons."}, "notes": ["A Bader charge is not an oxidation state: in a salt it's usually smaller, and in an alloy it also counts how the atoms share the space.", "Our own script averages the atoms' charges, and gives any maximum of the density on a bond between two like atoms of a non-metal or metalloid to those atoms.", "The remaining notes are on the crystal's structure and ground state.", "In our tests on five chlorides and bromides, the gap in r²SCAN with a U was up to 1.5 eV too narrow. We have tested no fluoride, whose gap may be several eV too narrow.", "r²SCAN+U can choose the wrong magnetic order, or give one to a crystal that really has none."], "caution": "The crystal's structure or ground state is in some doubt; see the notes after the results.", "structure": {"cell": {"a": 5.25, "b": 4.897, "c": 10.535, "beta": 108.63}, "sites": [["Cu", "4e", 0.3711, 0.2423, 0.3146], ["Ni", "2a", 0, 0, 0], ["F", "4e", 0.0817, 0.2032, 0.1717], ["F", "4e", 0.1673, 0.2195, 0.4203], ["F", "4e", 0.3394, 0.7126, 0.5432], ["F", "4e", 0.4266, 0.7506, 0.2895]], "relaxed_in": "r²SCAN+U (U = 3 eV on Cu and 2.4 eV on Ni)", "starting_structure": "a guess, made by putting other elements into another crystal's structure, and relaxing or resizing it with learned potentials"}, "values": {"mean_charges_e": {"Cu": 1.6, "Ni": 1.59, "F": -0.6}, "mean_basin_volumes_Å3": {"Cu": 8.6, "Ni": 8.4, "F": 12.9}}, "ground_state": {"method": "r²SCAN+U", "program": "our DFT code", "energy_above_hull_meV_per_atom": 92, "magnetic_order": "ferromagnetic", "kind_of_order_is_decided_in_this_method": false}, "notes_on_the_results": {"notes": ["The remaining notes are on the crystal's structure and ground state.", "The magnetic order is undecided, since the lowest states are too close to rank with confidence.", "The gap depends on the order: in r²SCAN+U and on the same k-points, another state, with opposed spins and no net moment, has a gap that is 0.05 eV wider."]}, "run_times": {"this_property": ["Our DFT code, r²SCAN+U single point with Bader charges (22 atoms, 144 k-points, spin-polarised): 62 s on 16 vCPUs (AMD EPYC)."]}}